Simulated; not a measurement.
{"formula": "HfZrSeS5", "space_group": "Pm", "property": "lattice thermal conductivity", "of": {"temperature_K": 300}, "method": {"name": "the phonons' Boltzmann equation with three-phonon, four-phonon and isotope scattering, and wave-like tunnelling between branches, on forces from r²SCAN+rVV10", "program": "The DFT code, phono3py 4.13 and FourPhonon 1.3, with our own scripts for the force constants", "known_error": "In our test of r²SCAN+rVV10 near 300 K on 14 crystals of layers or chains, and none of molecules, it was typically a factor of 1.4 from the measured value, and mostly too high."}, "notes": ["Hf and Zr are ordered here on sites with like surroundings, over which a real sample may mix them at random. The conductivity is the ordered model's. Scattering by disorder is left out, so the disordered alloy's may be several times lower, above all where it mixes unlike masses.", "The conductivity is a mean over directions, for the perfect lattice as it is at 0 K, whether or not that survives to this temperature.", "The force constants were fitted to the forces in 178 randomly displaced supercells, with Born charges found by perturbation theory with r²SCAN.", "Across weak bonds the value is the least sure: in three layered crystals, other random supercells moved it by 11 to 24%, and the ratio of the best direction to the worst by up to 37%.", "The strongest bonds set the cubic forces' share, which says little of a loosely held atom.", "The carriers' medians are weighted by the heat that each mode carries, and that of the free path needn't be the product of the other two. These medians follow whichever modes still carry the heat, so more scattering can raise them.", "The carriers' speed along a direction is only its part that way, and the figures that name no direction are of the mean.", "Branches are counted from the lowest at each wavevector.", "The phonons' mesh has 1,309 wavevectors, and a listed mode's share of the heat is that of all its equivalent wavevectors together. The modes nearest Γ also stand for the longer waves that the mesh misses, so their shares, and those of the lowest frequencies, depend on the mesh.", "Tunnelling between branches is in the conductivity, and is left out of the shares of the heat and of the medians.", "The grains' walls are taken to scatter every phonon. The values by axis within one grain include tunnelling.", "An element's sites are numbered in the order in which the structure lists them.", "Wavevectors q are in the reciprocal axes of the conventional cell.", "The values leave out spin–orbit coupling.", "The remaining notes are on the crystal's structure and ground state.", "The gap in r²SCAN+rVV10 is typically 20 to 30% too narrow, by our tests."], "caution": "The crystal's structure or ground state is in some doubt; see the notes after the results.", "values": {"conductivity_W_per_m_K": 9.0, "conductivity_by_axis_W_per_m_K": {"a": 8.8, "b": 17, "c": 1.6}, "principal_conductivities_W_per_m_K": [1.5, 8.8, 17], "isotopically_pure_conductivity_W_per_m_K": 9.1, "conductivity_in_100_nm_grains_W_per_m_K": 5.1, "conductivity_by_axis_within_one_100_nm_grain_W_per_m_K": {"a": 5.3, "b": 9.5, "c": 0.65}, "frequency_below_which_heat_is_carried_in_100_nm_grains_cm-1": {"50%": 68, "90%": 162}, "percent_of_heat_by_the_lowest_three_branches_in_100_nm_grains": 68, "lattice_thermal_diffusivity_mm2_per_s": 5.1, "isochoric_heat_capacity_MJ_per_m3_K": 1.74, "heat_carriers": {"median_free_path_nm": 69, "median_speed_km_per_s": 2.4, "median_lifetime_ps": 24, "percent_of_heat_capacity_that_carries_half_the_heat": 1.4}, "heat_carriers_along_the_best_direction": {"median_speed_km_per_s": 2.4, "median_lifetime_ps": 24, "percent_of_heat_capacity_that_carries_half_the_heat": 0.88}, "heat_carriers_along_the_worst_direction": {"median_speed_km_per_s": 1.6, "median_lifetime_ps": 74, "percent_of_heat_capacity_that_carries_half_the_heat": 0.09}, "frequency_below_which_heat_is_carried_cm-1": {"50%": 52, "90%": 127}, "percent_of_heat_by_frequency_cm-1": {"0 to 20": 12, "20 to 40": 27, "40 to 60": 19, "60 to 80": 17, "80 to 100": 10, "100 to 120": 3, "120 to 140": 3, "140 to 160": 2, "160 to 180": 1, "over 180": 5}, "percent_of_heat_by_branch": {"1": 23, "2": 26, "3": 31, "4": 5, "5": 3, "6": 2, "7 to 24": 10}, "modes_that_carry_the_most_heat": [{"branch": 3, "at": "q = (0, 1/17, 0)", "equivalent_wavevectors": 2, "frequency_cm-1": 31, "speed_km_per_s": 5.5, "lifetime_ps": 120, "percent_of_heat": 2.8}, {"branch": 3, "at": "q = (0, 1/17, 1/7)", "equivalent_wavevectors": 4, "frequency_cm-1": 33, "speed_km_per_s": 5.1, "lifetime_ps": 68, "percent_of_heat": 2.4}, {"branch": 3, "at": "q = (1/11, 1/17, 0)", "equivalent_wavevectors": 4, "frequency_cm-1": 38, "speed_km_per_s": 4.7, "lifetime_ps": 73, "percent_of_heat": 2.3}, {"branch": 2, "at": "q = (1/11, 0, 0)", "equivalent_wavevectors": 2, "frequency_cm-1": 15, "speed_km_per_s": 2.4, "lifetime_ps": 370, "percent_of_heat": 2.0}, {"branch": 3, "at": "q = (1/11, 1/17, −1/7)", "equivalent_wavevectors": 4, "frequency_cm-1": 38, "speed_km_per_s": 4.5, "lifetime_ps": 65, "percent_of_heat": 1.8}, {"branch": 2, "at": "q = (0, 1/17, 0)", "equivalent_wavevectors": 2, "frequency_cm-1": 14, "speed_km_per_s": 2.6, "lifetime_ps": 300, "percent_of_heat": 1.6}, {"branch": 3, "at": "q = (1/11, 1/17, 1/7)", "equivalent_wavevectors": 4, "frequency_cm-1": 40, "speed_km_per_s": 4.4, "lifetime_ps": 57, "percent_of_heat": 1.3}, {"branch": 1, "at": "q = (0, 1/17, 1/7)", "equivalent_wavevectors": 4, "frequency_cm-1": 15, "speed_km_per_s": 2.4, "lifetime_ps": 160, "percent_of_heat": 1.2}], "heat_capacity_weighted_anharmonic_linewidth_percent_of_frequency": 1.3, "cubic_forces_at_classical_thermal_displacements_percent_of_harmonic": 16, "four_phonon_percent_of_heat_carrying_phonons_scattering": 7, "tunnelling_percent_of_conductivity": 1}, "structure": {"cell": {"a": 5.131, "b": 3.636, "c": 9.22, "beta": 97.88}, "sites": [["Hf", "1a", 0, 0, 0], ["Zr", "1b", 0.4267, 0.5, 0.6975], ["Se", "1a", 0.1695, 0, 0.504], ["S", "1a", 0.4755, 0, 0.9024], ["S", "1a", 0.6064, 0, 0.5358], ["S", "1b", 0.246, 0.5, 0.1679], ["S", "1b", 0.8415, 0.5, 0.171], ["S", "1b", 0.9516, 0.5, 0.7989]], "relaxed_in": "r²SCAN+rVV10", "starting_structure": "a calculated one, made by putting other elements into a structure from the Materials Project or the Crystallography Open Database and relaxing it with the learned potential PET-OMat"}, "ground_state": {"method": "r²SCAN+rVV10", "program": "dft", "energy_above_hull_meV_per_atom": 10, "magnetic_order": "none"}, "notes_on_the_results": {"notes": ["The direction of the lowest principal value lies 1° from the normal to a and b.", "The conductivity would be 9% higher without four-phonon scattering, and 5% lower in the relaxation-time approximation.", "Our own correction for the longest sound waves, which phono3py's mesh samples poorly, gives 10% of the conductivity.", "By the fitted force constants, the lowest optical mode at Γ is 68 cm⁻¹, moving the atoms mostly along a, with 39% of its kinetic energy on Se, 30% on Hf and 23% on S (13% on S2); and the lowest mode of the waves that double the cell, at q = (0, 0, 1/2), is 16 cm⁻¹, moving the atoms mostly along a, with 37% of its kinetic energy on Hf, 30% on S, 19% on Zr and 15% on Se. Under 40 cm⁻¹ the fit can be off by tens of cm⁻¹, and can hide a weak instability. A mode can be low because its atoms are heavy, so these shares needn't show which atom is held most loosely.", "A separate calculation of its harmonic spectrum, by frozen waves, found no imaginary mode at its own wavevectors.", "The remaining notes are on the crystal's structure and ground state.", "The crystal's relaxation moved far from the starting structure."]}, "run_times": {"this_property": ["Drawing of randomly displaced supercells: 2 s on 4 vCPUs (AMD EPYC).", "r²SCAN+rVV10 single point, 128 runs: from 6 s (24 atoms, 16 k-points) to 29 s (40 atoms, 10 k-points) on 16 vCPUs, summing to 21 min.", "r²SCAN+rVV10 single point, 54 runs: from 14 s (24 atoms, 12 k-points) to 33 s (32 atoms, 2×2×2 k-mesh) on 4 vCPUs, summing to 21 min.", "r²SCAN DFPT permittivity and Born charges with their ground state (8 atoms, 150 k-points, 585-point k-mesh for the density and further k-points of its own for the field's response): 1.8 min on 16 vCPUs (Intel Xeon).", "phono3py and FourPhonon, phonon Boltzmann transport with three-phonon scattering and randomly sampled four-phonon processes, after a fit of force constants to given forces (8 atoms, 1,309 three-phonon q-points): 7.3 min on 16 vCPUs (AMD EPYC).", "Together these used 9.4 vCPU-hours."]}}